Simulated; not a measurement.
{"formula": "LiCa2CoH6", "space_group": "Fm-3m", "property": "refractive index and optical absorption", "method": {"name": "r²SCAN by independent particles, moved to HSE06's gap, without excitons, local fields, phonons or spin–orbit coupling", "program": "dft", "known_error": "We have no test on magnets, and in our tests on 54 other crystals with direct gaps over 1.2 eV, it missed the refractive index measured below the gap by 3% on average."}, "notes": ["In a magnet one shift for all transitions is crude, and those within an ion's own shell, which colour many such crystals, are missing. Its magnetic order, with its orbitals, has less symmetry than the given structure, and so adds to any difference between polarisations. Domains, or warmth, would average that part out.", "HSE06 can open a false gap in a magnetic chalcogenide, pnictide or intermetallic compound of V, Cr, Fe, Co or Ni that is really a metal, or make a real gap far too wide: in one of our tests three times the measured one.", "The onsets share the error of HSE06's gap. In our tests on 44 magnetic insulators of 3d metals, HSE06 missed the measured gap, mostly an edge of absorption, by 0.7 eV on average, and was usually too wide.", "The remaining notes are on the crystal's structure and ground state.", "r²SCAN can choose the wrong magnetic order, or give one to a crystal that really has none."], "caution": "Some of these results are doubtful; see the notes after them.", "structure": {"cell": {"a": 7.151}, "sites": [["Li", "4a", 0, 0, 0], ["Ca", "8c", 0.25, 0.25, 0.25], ["Co", "4b", 0.5, 0.5, 0.5], ["H", "24e", 0.2607, 0, 0]], "relaxed_in": "r²SCAN", "starting_structure": "a calculated one from the Open Quantum Materials Database"}, "values": {"refractive_index_at_long_wavelengths": 2.42, "electronic_permittivity": 5.86, "refractive_index_at_589_nm": 2.77, "abbe_number": null, "onset_of_direct_absorption_at_1_per_μm_eV": 2.34, "onset_above_band_gap_eV": 0.27, "onset_of_direct_absorption_at_10_per_μm_eV": 2.56, "direct_absorption_at_589_nm_per_μm": 0, "efficiency_of_an_ideal_solar_cell_0.5_μm_thick_by_direct_absorption_percent": 14.0}, "ground_state": {"method": "r²SCAN", "program": "dft", "energy_above_hull_meV_per_atom": 0, "magnetic_order": "antiferromagnetic"}, "notes_on_the_results": {"notes": ["Every transition is moved up by 0.57 eV, which makes the least direct gap 2.11 eV, as in HSE06. The band gap in HSE06 is 2.07 eV, and without phonons nothing is absorbed between the two.", "The transition across r²SCAN's least direct gap is forbidden or nearly so: its Kane energy 2|p|²/m is under 0.01 eV. The first transition at that point whose mean Kane energy is 1 eV or more lies 0.62 eV higher.", "The polarisations' onsets lie close together: their spread, from where one reaches 1 per μm to where all do, is 0.05 eV.", "Up to 9 eV, the mean ε₂, smoothed by 0.1 eV, has peaks of 6.4 at 3.5 eV and 8.4 at 7.4 eV.", "The mean index rises by 0.5008 from 656 to 486 nm, for an Abbe number of 3.5, which doesn't count, since the crystal absorbs at or near those wavelengths.", "Sunlight (AM1.5G) offers 13.1 mA/cm² above the band gap of 2.07 eV, of which a film 500 nm thick on a mirror, with no reflection at its front, absorbs 8.6. With only the radiative loss of a perfect absorber with that gap, a film's efficiency would be 14.0%.", "The order of its spins splits polarisations that the given structure makes alike, so the spread of the onsets is unsure, and the birefringence may owe something to that order.", "The remaining notes are on the crystal's structure and ground state.", "Without a U, the gap in r²SCAN of a compound with moments on an open d shell can be several times too narrow."]}, "run_times": {"this_property": ["HSE06 single point with band energies (40 atoms, 16 k-points, bands at 4 k-points, spin-polarised): 50 s on 16 vCPUs (Intel Xeon).", "r²SCAN single point with independent-particle optics (40 atoms, 128 k-points, 245 bands, k·p interpolation between the k-points, spin-polarised): 1.8 min on 16 vCPUs (Intel Xeon).", "r²SCAN single point with independent-particle optics (40 atoms, 128 k-points, 1 k-point for the optics, 112 empty bands, spin-polarised): 46 s on 16 vCPUs (Intel Xeon).", "Together these used 55 vCPU-minutes."]}}